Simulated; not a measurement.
{"formula": "C7H6CuN5", "space_group": "P2_1", "property": "band gap under pressure", "method": {"name": "r²SCAN+rVV10, from cells of slightly less and more volume with the shape and atoms relaxed, at 0 K", "program": "dft", "known_error": "In our tests of r²SCAN on nine mostly stiff crystals without moments, the gap's dE/d ln V was on average 1.0 eV from the measured one and its dE/dP 7 meV per GPa, though a soft crystal's error per GPa can be many times that."}, "notes": ["The remaining notes are on the crystal's structure and ground state.", "The gap in r²SCAN+rVV10 is typically 20 to 30% too narrow, by our tests."], "caution": "Some of these results are doubtful; see the notes after them.", "values": {"gap_slope_with_pressure_meV_per_GPa": null, "gap_slope_with_log_volume_eV": null, "least_direct_gap_slope_with_log_volume_eV": null, "hydrostatic_bulk_modulus_GPa": null}, "structure": {"cell": {"a": 8.16, "b": 5.652, "c": 9.114, "beta": 113.54}, "sites": [["Cu", "2a", 0.0972, -0.0012, 0.1234], ["C", "2a", 0.1362, 0.3937, 0.3583], ["C", "2a", 0.2096, 0.2421, 0.5048], ["C", "2a", 0.2668, 0.5325, 0.7291], ["C", "2a", 0.3336, 0.3814, 0.6456], ["C", "2a", 0.3837, 0.6749, 0.8492], ["C", "2a", 0.4349, 0.1603, 0.116], ["C", "2a", 0.4825, 0.8738, 0.3086], ["N", "2a", 0.0161, 0.5008, 0.1136], ["N", "2a", 0.0572, 0.6921, 0.2048], ["N", "2a", 0.0653, 0.3092, 0.2084], ["N", "2a", 0.1324, 0.6296, 0.3592], ["N", "2a", 0.3679, 0.0089, 0.1914], ["H", "2a", 0.0984, 0.1742, 0.5311], ["H", "2a", 0.1248, 0.5375, 0.7011], ["H", "2a", 0.2759, 0.0885, 0.4801], ["H", "2a", 0.3348, 0.7943, 0.9156], ["H", "2a", 0.3379, 0.2691, 0.0237], ["H", "2a", 0.4229, 0.756, 0.3679]], "relaxed_in": "r²SCAN+rVV10", "starting_structure": "a measured one from the Crystallography Open Database"}, "ground_state": {"method": "r²SCAN+rVV10", "program": "dft", "energy_above_hull_meV_per_atom": 249, "band_gap_eV": 1.95, "magnetic_order": "none"}, "notes_on_the_results": {"notes": ["Under pressure the structure rearranges, with atoms moving by up to 0.12 Å, so the numbers that follow may be far off, and don't count as results. With 2% less and more volume (steps of 0.02 in ln V), and the shape and atoms relaxed, the pressure changes by +0.34 and −0.33 GPa, which is a bulk modulus of 16.8 GPa. Each 1% of volume changes a by 0.54%, b by 0.17% and c by 0.98%, and the angles too. The r²SCAN+rVV10 gap changes by +4 meV when squeezed and by +3 meV when stretched, so dE/d ln V is −0.03 eV and dE/dP is 1.5 meV per GPa. The least direct gap changes by +10 meV when squeezed and by −2 meV when stretched, so its dE/d ln V is −0.29 eV and its dE/dP is 17.5 meV per GPa."]}, "run_times": {"this_property": ["r²SCAN+rVV10 relaxation in a fixed cell, 9 runs (38 atoms, 96 k-points): from 24 s (1 step) to 84 s (9 steps) on 16 vCPUs (AMD EPYC), summing to 9.2 min.", "r²SCAN+rVV10 single point with band energies, 3 runs (38 atoms, 24 k-points): from 13 s to 15 s (both of those: bands at 39 k-points) on 16 vCPUs (AMD EPYC), summing to 41 s.", "Together these used 2.6 vCPU-hours."]}}